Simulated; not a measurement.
{"material": "amorphous Mg₀.₉Al₀.₁O₁.₀₅ on GaN", "family": "amorphous insulators on GaN and silicon carbide", "design": {"channel": "GaN", "host": "Mg", "guest": "Al", "share": 0.1, "nitrogen": 0}, "what": "one cell of amorphous Mg₀.₉Al₀.₁O₁.₀₅", "formula": "Al6Mg58O67", "method": "Quenched from the melt with the learned potential PET-MAD, which also gave the vibrations, and relaxed with its cell in r²SCAN (our DFT code). The gap with vibrations is from one snapshot, so its difference from the gap at rest is noisy. A gap is at Γ. It passes over one filled level for every 20 anions, and up to as many empty ones that are spread over fewer than ten atoms. The optical permittivity is from r²SCAN in VASP.", "check_against_measurements": {"summary": "Barriers for holes were compared with 18 photoemission values from three groups, mostly of simple oxides on GaN. A change of insulator within one group's values was 0.63 eV off, against 1.03 eV for predicting no change, but among the metal oxides alone it was hardly better than predicting no change. Barriers for electrons failed the same check (1.6 eV off, no better than no change), and oxynitrides, the interface's own dipole and the other properties are unchecked.", "properties": {"barrier for holes": {"bar": "missed, with an error in a change of 0.63 eV, where 0.5 was allowed and predicting no change gives 1.03", "least_change_taken_as_resolved": "0.65 eV"}}, "failed": {"barrier for electrons": "an error in a change of 1.63 eV, against a bar of 0.50 and 1.60 for predicting no change"}}, "known_limit": "Against 12 measured cases on GaN and SiC, ten of this method's conduction edges were within about 0.8 eV, as often high as low. MgO's was about 3 eV too low, and that of an oxide of Al and Ti 1.5 eV too high. So a change in the barrier for electrons between insulators was no better than predicting none.", "caveats": ["By our own rule, a cell is partly crystallised if its cations' strongest Bragg peak is over half a perfect crystal's. Glassy ones have 0.15 to 0.4 of it, and some lie between.", "The hybrid's gaps of these glasses can miss those of real films by about 2 eV either way. Silica's is 9.9 eV against a measured 8.9 (Afanas'ev and Stesmans, 2000), and MgO's barriers on GaN are 2.3 eV for holes and 0.1 for electrons, against a measured 1.2 and 2.8 (Supardan and colleagues, 2019)."], "quench_ps": 14.7, "partly_crystallised": false, "density_g_cm3": 2.924, "optical_permittivity_zz": 2.871, "gap_ev": {"r2scan": 3.3, "hse06": 4.273, "dielectric_dependent_pbe0": 5.932, "dielectric_dependent_pbe0_with_vibrations": 5.659}, "cations": {"Al": {"anions_around": 4.333, "median_bond_angstrom": 1.798}, "Mg": {"anions_around": 4.552, "median_bond_angstrom": 2.02}}, "largest_force_left_ev_angstrom": 0.034, "structure_from_learned_potential": {"lattice_angstrom": [[11.49, 0.0, 0.0], [0.0, 11.49, 0.0], [0.0, 0.0, 11.49]], "sites_fractional": [["Mg", 0.0704, 0.9754, 0.5353], ["Mg", 0.8594, 0.1016, 0.6713], ["Mg", 0.7339, 0.2935, 0.5187], ["Mg", 0.3728, 0.3703, 0.4005], ["O", 0.409, 0.3071, 0.5638], ["O", 0.0828, 0.4431, 0.9362], ["Al", 0.9872, 0.6456, 0.7205], ["O", 0.2815, 0.5039, 0.4353], ["O", 0.1406, 0.9634, 0.8713], ["O", 0.04, 0.2026, 0.8706], ["Mg", 0.5453, 0.8365, 0.9679], ["Mg", 0.2687, 0.2547, 0.6564], ["Mg", 0.0782, 0.9795, 0.0271], ["O", 0.1132, 0.4775, 0.2477], ["Mg", 0.2423, 0.7648, 0.6546], ["O", 0.9051, 0.2698, 0.6917], ["Mg", 0.0817, 0.8852, 0.308], ["Mg", 0.3958, 0.12, 0.8999], ["O", 0.9884, 0.2578, 0.3261], ["O", 0.3236, 0.6203, 0.6333], ["Mg", 0.8987, 0.5137, 0.9338], ["Mg", 0.2532, 0.5759, 0.2896], ["Mg", 0.1625, 0.2119, 0.984], ["O", 0.463, 0.4368, 0.7826], ["Mg", 0.8571, 0.9467, 0.131], ["Mg", 0.569, 0.225, 0.2659], ["Mg", 0.3595, 0.0129, 0.6621], ["O", 0.4778, 0.5819, 0.3288], ["O", 0.9413, 0.6901, 0.8815], ["O", 0.1861, 0.8519, 0.5149], ["Mg", 0.5023, 0.4963, 0.1846], ["Mg", 0.4935, 0.159, 0.5377], ["O", 0.4176, 0.9621, 0.971], ["O", 0.742, 0.6272, 0.9917], ["Mg", 0.5823, 0.917, 0.7102], ["O", 0.3688, 0.8614, 0.7287], ["O", 0.9343, 0.6383, 0.3828], ["O", 0.7074, 0.697, 0.453], ["O", 0.8276, 0.7677, 0.1747], ["Mg", 0.7248, 0.4172, 0.0795], ["O", 0.4428, 0.3421, 0.2452], ["O", 0.7045, 0.9267, 0.3359], ["O", 0.2869, 0.5631, 0.9032], ["O", 0.1904, 0.3865, 0.7153], ["O", 0.1267, 0.2992, 0.1227], ["Mg", 0.8704, 0.2311, 0.8703], ["Mg", 0.938, 0.0914, 0.3567], ["Mg", 0.0678, 0.7237, 0.4618], ["O", 0.7046, 0.9918, 0.0623], ["O", 0.0674, 0.3966, 0.4911], ["Mg", 0.771, 0.7067, 0.8265], ["Mg", 0.7836, 0.4183, 0.7296], ["Mg", 0.2907, 0.8844, 0.8807], ["O", 0.349, 0.6228, 0.1506], ["Al", 0.1047, 0.3602, 0.3475], ["Al", 0.3542, 0.6543, 0.0019], ["Mg", 0.9438, 0.5171, 0.5002], ["O", 0.509, 0.085, 0.183], ["O", 0.6872, 0.5697, 0.7584], ["Mg", 0.2097, 0.7783, 0.1553], ["O", 0.0609, 0.6135, 0.5853], ["Mg", 0.622, 0.1782, 0.774], ["O", 0.6653, 0.8494, 0.8418], ["O", 0.9671, 0.9676, 0.678], ["O", 0.9356, 0.0893, 0.1831], ["Al", 0.7046, 0.6789, 0.1324], ["Mg", 0.8529, 0.8612, 0.5856], ["O", 0.7699, 0.1051, 0.8142], ["O", 0.9373, 0.5024, 0.754], ["O", 0.1159, 0.7319, 0.7677], ["Mg", 0.6136, 0.8321, 0.4548], ["Mg", 0.6122, 0.9435, 0.1965], ["O", 0.787, 0.3753, 0.9035], ["Mg", 0.4492, 0.7378, 0.2584], ["Mg", 0.3624, 0.0029, 0.1321], ["O", 0.362, 0.0526, 0.4925], ["O", 0.2323, 0.2675, 0.3356], ["O", 0.3303, 0.8746, 0.2405], ["O", 0.2088, 0.0844, 0.0977], ["O", 0.6937, 0.9294, 0.5777], ["Mg", 0.6385, 0.5582, 0.3825], ["Mg", 0.2452, 0.4105, 0.8731], ["O", 0.6191, 0.193, 0.4285], ["Mg", 0.1153, 0.0906, 0.763], ["O", 0.8568, 0.7192, 0.6692], ["Mg", 0.6244, 0.1417, 0.058], ["Mg", 0.4006, 0.5994, 0.7772], ["O", 0.1059, 0.043, 0.3625], ["Mg", 0.878, 0.2606, 0.185], ["Mg", 0.1946, 0.5045, 0.5837], ["Mg", 0.3285, 0.8948, 0.4179], ["O", 0.1303, 0.1461, 0.5856], ["Mg", 0.0342, 0.3649, 0.7788], ["O", 0.9052, 0.4127, 0.1066], ["O", 0.1505, 0.7169, 0.3068], ["Mg", 0.4173, 0.6148, 0.4892], ["Al", 0.0578, 0.4402, 0.0943], ["O", 0.5788, 0.7789, 0.1402], ["Mg", 0.7101, 0.0487, 0.4523], ["Mg", 0.0157, 0.6198, 0.2438], ["Mg", 0.3022, 0.2859, 0.1604], ["O", 0.2472, 0.765, 0.9928], ["O", 0.705, 0.2588, 0.1605], ["O", 0.4549, 0.7871, 0.4359], ["Mg", 0.6068, 0.5557, 0.9053], ["Mg", 0.1022, 0.1526, 0.2186], ["Mg", 0.7161, 0.6032, 0.5965], ["O", 0.6396, 0.3069, 0.6633], ["Mg", 0.2253, 0.1338, 0.439], ["O", 0.3201, 0.2854, 0.9732], ["O", 0.5533, 0.5144, 0.5442], ["O", 0.9503, 0.877, 0.4347], ["O", 0.0435, 0.6108, 0.0782], ["O", 0.8512, 0.1396, 0.4989], ["Mg", 0.9454, 0.752, 0.0436], ["O", 0.0543, 0.861, 0.1452], ["O", 0.7909, 0.4532, 0.5332], ["O", 0.5563, 0.453, 0.0293], ["Al", 0.517, 0.4017, 0.6419], ["O", 0.6801, 0.5486, 0.2125], ["O", 0.2882, 0.1285, 0.7675], ["Mg", 0.7684, 0.9664, 0.9081], ["Mg", 0.1286, 0.6377, 0.9209], ["Mg", 0.4776, 0.3477, 0.9312], ["O", 0.5202, 0.0732, 0.6855], ["O", 0.9194, 0.9149, 0.9658], ["Mg", 0.0121, 0.8627, 0.82], ["Mg", 0.9937, 0.2545, 0.5437], ["O", 0.4804, 0.6815, 0.9182], ["O", 0.5449, 0.1956, 0.92], ["Mg", 0.8276, 0.7688, 0.3511]]}, "structure_after_r2scan": {"lattice_angstrom": [[11.237, -0.369, -0.09], [-0.369, 11.652, -0.068], [-0.09, -0.068, 11.477]], "sites_fractional": [["Mg", 0.0698, 0.9823, 0.5316], ["Mg", 0.8944, 0.1302, 0.7056], ["Mg", 0.7412, 0.3056, 0.54], ["Mg", 0.3791, 0.3837, 0.3889], ["O", 0.4115, 0.3193, 0.5562], ["O", 0.0902, 0.4039, 0.9349], ["Al", 0.9903, 0.6614, 0.7102], ["O", 0.2849, 0.5127, 0.4225], ["O", 0.1608, 0.9758, 0.879], ["O", 0.0232, 0.1994, 0.8378], ["Mg", 0.5597, 0.8457, 0.975], ["Mg", 0.2642, 0.2636, 0.6452], ["Mg", 0.0925, 0.9816, 0.0323], ["O", 0.0882, 0.4735, 0.2383], ["Mg", 0.2479, 0.7738, 0.6414], ["O", 0.8876, 0.2944, 0.6496], ["Mg", 0.1209, 0.8907, 0.2972], ["Mg", 0.3714, 0.1209, 0.9095], ["O", 0.9729, 0.2519, 0.3333], ["O", 0.3164, 0.6308, 0.6281], ["Mg", 0.8832, 0.5456, 0.9188], ["Mg", 0.2281, 0.5766, 0.2846], ["Mg", 0.1378, 0.2411, 0.9711], ["O", 0.4441, 0.4299, 0.7952], ["Mg", 0.8508, 0.9356, 0.1226], ["Mg", 0.5671, 0.2053, 0.2783], ["Mg", 0.3692, 0.0271, 0.6568], ["O", 0.5132, 0.5386, 0.3418], ["O", 0.9524, 0.7079, 0.8753], ["O", 0.1893, 0.8604, 0.5055], ["Mg", 0.5359, 0.4562, 0.1961], ["Mg", 0.5011, 0.1788, 0.5417], ["O", 0.4201, 0.9642, 0.9784], ["O", 0.7506, 0.6544, 0.9893], ["Mg", 0.5683, 0.9189, 0.7118], ["O", 0.3815, 0.876, 0.7216], ["O", 0.91, 0.6234, 0.3748], ["O", 0.7002, 0.6982, 0.4498], ["O", 0.8372, 0.769, 0.1821], ["Mg", 0.7303, 0.395, 0.0717], ["O", 0.4442, 0.3151, 0.2434], ["O", 0.7212, 0.9386, 0.3466], ["O", 0.281, 0.5675, 0.8971], ["O", 0.1909, 0.3939, 0.7028], ["O", 0.1186, 0.2907, 0.1304], ["Mg", 0.8745, 0.2602, 0.9234], ["Mg", 0.9103, 0.0255, 0.3609], ["Mg", 0.0554, 0.7302, 0.4522], ["O", 0.6898, 0.9724, 0.0584], ["O", 0.0621, 0.4015, 0.4822], ["Mg", 0.7741, 0.7309, 0.8241], ["Mg", 0.7804, 0.4314, 0.7328], ["Mg", 0.2973, 0.8782, 0.8764], ["O", 0.3401, 0.6329, 0.1576], ["Al", 0.0951, 0.3585, 0.3391], ["Al", 0.3555, 0.6533, 0.003], ["Mg", 0.9386, 0.5128, 0.4973], ["O", 0.5119, 0.0612, 0.201], ["O", 0.7043, 0.5793, 0.7707], ["Mg", 0.2166, 0.771, 0.154], ["O", 0.0571, 0.6218, 0.5757], ["Mg", 0.6264, 0.1878, 0.7834], ["O", 0.667, 0.8612, 0.8369], ["O", 0.9826, 0.9775, 0.6915], ["O", 0.92, 0.0728, 0.1918], ["Al", 0.7134, 0.6754, 0.1346], ["Mg", 0.8518, 0.883, 0.5947], ["O", 0.779, 0.1318, 0.8362], ["O", 0.9496, 0.5167, 0.7562], ["O", 0.1267, 0.7497, 0.7598], ["Mg", 0.6142, 0.8285, 0.4531], ["Mg", 0.6151, 0.932, 0.2105], ["O", 0.7818, 0.3956, 0.901], ["Mg", 0.474, 0.688, 0.2674], ["Mg", 0.3569, 0.0008, 0.1394], ["O", 0.3717, 0.0605, 0.486], ["O", 0.2247, 0.2737, 0.3381], ["O", 0.294, 0.894, 0.2519], ["O", 0.2145, 0.095, 0.111], ["O", 0.6804, 0.9149, 0.584], ["Mg", 0.7009, 0.5485, 0.3764], ["Mg", 0.2592, 0.4109, 0.8602], ["O", 0.6374, 0.197, 0.4396], ["Mg", 0.126, 0.0881, 0.7581], ["O", 0.8603, 0.7351, 0.6668], ["Mg", 0.604, 0.1187, 0.0607], ["Mg", 0.4055, 0.5982, 0.7652], ["O", 0.0965, 0.0418, 0.362], ["Mg", 0.8564, 0.2288, 0.2036], ["Mg", 0.1898, 0.5111, 0.572], ["Mg", 0.3407, 0.8974, 0.416], ["O", 0.1338, 0.152, 0.5774], ["Mg", 0.0294, 0.3706, 0.7588], ["O", 0.8994, 0.3421, 0.0856], ["O", 0.132, 0.7093, 0.2971], ["Mg", 0.4237, 0.612, 0.4933], ["Al", 0.0431, 0.4196, 0.0858], ["O", 0.588, 0.7631, 0.1582], ["Mg", 0.7051, 0.0503, 0.4835], ["Mg", 0.9899, 0.6112, 0.2321], ["Mg", 0.2918, 0.2623, 0.1574], ["O", 0.2501, 0.7608, 0.9906], ["O", 0.6882, 0.2458, 0.1603], ["O", 0.4525, 0.7743, 0.4153], ["Mg", 0.6118, 0.5627, 0.9126], ["Mg", 0.0837, 0.1495, 0.2278], ["Mg", 0.7038, 0.6178, 0.6032], ["O", 0.6321, 0.3224, 0.6747], ["Mg", 0.2305, 0.1348, 0.4311], ["O", 0.3125, 0.282, 0.9713], ["O", 0.5338, 0.5474, 0.6039], ["O", 0.9488, 0.8697, 0.4413], ["O", 0.0027, 0.5801, 0.0592], ["O", 0.8725, 0.0943, 0.5169], ["Mg", 0.9447, 0.7535, 0.0399], ["O", 0.0658, 0.8538, 0.1342], ["O", 0.7681, 0.4713, 0.5204], ["O", 0.5645, 0.4511, 0.0316], ["Al", 0.5086, 0.4093, 0.6561], ["O", 0.7112, 0.5375, 0.2015], ["O", 0.2984, 0.1406, 0.7542], ["Mg", 0.7734, 0.9821, 0.9054], ["Mg", 0.1299, 0.6468, 0.9057], ["Mg", 0.4768, 0.3407, 0.9376], ["O", 0.5397, 0.0818, 0.6743], ["O", 0.921, 0.9215, 0.9643], ["Mg", 0.0219, 0.8716, 0.8226], ["Mg", 0.9907, 0.2397, 0.5131], ["O", 0.4873, 0.6845, 0.9239], ["O", 0.5364, 0.1909, 0.9255], ["Mg", 0.8287, 0.7688, 0.3573]]}, "run_times": ["r²SCAN and HSE06 on the channel's crystal in our DFT code (4 atoms): 11 s on 16 vCPUs (Intel Xeon).", "melt, quench and vibrations of the glass with PET-MAD, 6 runs (131 atoms): 1,140 to 2,102 s each on 4 vCPUs (AMD EPYC, Intel Xeon).", "r²SCAN relaxation of the glass in our DFT code, 6 runs (131 atoms): 103 to 447 s each on 16 vCPUs (AMD EPYC, Intel Xeon).", "levels of the glass in our DFT code, once with HSE06 and twice with dielectric-dependent PBE0, 6 runs (131 atoms): 285 to 595 s each on 16 vCPUs (AMD EPYC).", "melt and quench of the insulator on the channel with PET-MAD, 10 runs (308 atoms): 976 to 2,231 s each on 16 vCPUs (AMD EPYC, Intel Xeon).", "r²SCAN relaxation of the stack in our DFT code, 10 runs (398 atoms): 254 to 1,037 s each on 16 vCPUs (AMD EPYC, Intel Xeon)."]}